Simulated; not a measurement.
{"formula": "Ca6Al7O16", "space_group": "I-43d", "property": "vacancy", "of": {"defect": "Al vacancy", "charge": 0}, "method": {"name": "r²SCAN supercell, relaxed in a fixed cell", "program": "dft", "known_error": "In 25 pure metals the vacancy's energy was 0.3 eV from the measured one on average and up to 1.1 eV off; no alloy or metallic compound was checked, and of magnetic compounds only two oxides, whose O vacancies were 0.3 and 0.9 eV too high."}, "notes": ["An element's sites are numbered in the order in which the structure lists them."], "values": {"formation_energy_with_its_atom_put_in_its_element_eV": null, "element_as": null, "change_of_net_moment_muB": null}, "structure": {"cell": {"a": 11.996}, "sites": [["Ca", "24d", 0.1119, 0, 0.25], ["Al", "12a", 0.375, 0, 0.25], ["Al", "16c", 0.233, 0.233, 0.233], ["O", "16c", 0.0661, 0.0661, 0.0661], ["O", "48e", 0.0353, 0.0558, 0.65]], "relaxed_in": "r²SCAN", "starting_structure": "a calculated one from the Materials Project"}, "ground_state": {"method": "r²SCAN", "program": "dft", "energy_above_hull_meV_per_atom": 0, "magnetic_order": "none"}, "notes_on_the_results": {"notes": ["Its energy isn't settled. The electrons or holes that it frees crowd the bands of so small a supercell, which can make its energy far too high. In a supercell of 58 atoms that repeats every 10.4 Å, the calculation gave 6.46 eV for the vacancy on Al2, against fcc Al (space group Fm-3m). A lone vacancy's energy in this crystal may be very different, so nothing here counts as a value. A learned potential (PET-OMat) gave DFT its first guess.", "The remaining notes are on the crystal's structure and ground state.", "The ground state's Fermi level lies about 0.9 eV above a gap of about 4.0 eV, with 2 electrons between them for every 58 atoms."]}, "run_times": {"this_property": ["The learned potential PET-OMat, relaxations of a supercell with a vacancy (57 atoms, 2 defect positions): 86 s on 16 vCPUs (AMD EPYC).", "r²SCAN relaxation in a fixed cell, 5 runs (3×3×3 k-mesh): from 19 s (57 atoms, 5 steps) to 30 s (57 atoms, 6 steps) on 16 vCPUs (AMD EPYC), summing to 2.0 min.", "r²SCAN single point, 4 runs: from 15 s (57 atoms, 3×3×3 k-mesh) to 90 s (57 atoms, 6×6×6 k-mesh) on 16 vCPUs (AMD EPYC), summing to 2.6 min.", "r²SCAN single point (58 atoms, 3×3×3 k-mesh): 25 s on 4 vCPUs (AMD EPYC).", "Together these used 1.7 vCPU-hours.", "Its runs, timed or not, include those on the perfect crystal, but not any shared ones behind its element's energy."]}}